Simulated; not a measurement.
{"reaction": "InCl(OiPr)2 → In(OiPr)2 + Cl", "what": "Loss of Cl from chlorodiisopropoxoindium as a radical, in the gas", "ligands": {"OiPr": "isopropoxo"}, "about": "Each species is calculated as one uncharged molecule in vacuum, in its lowest form found, whatever its form in a real solid, liquid or vapour. Molecules are chosen to fill series, and some have never been made.", "series": ["Loss of Cl from MCl(OiPr)2 as a radical, in the gas", "Loss of X from In(OiPr)2X as a radical, in the gas", "Loss of Cl from InClZ2 as a radical, in the gas", "Loss of Cl from InClₙ(OiPr)₃₋ₙ as a radical, in the gas"], "method": {"program": "The DFT code, in Gaussian basis sets, with all electrons and scalar relativity (X2C).", "structures": "Shapes, conformers and spins were searched with the learned potential OrbMol-v2. The lowest few of each spin were then relaxed in PBE0-D3(BJ), which also gave the harmonic vibrations. That used x2c-TZVPPall on C and H, and the energies' basis on other atoms.", "energies": "Single points on those structures, each with a search for lower electronic states, in x2c-TZVPPall (quadruple zeta from K on) with added diffuse functions, and with no counterpoise correction. Open shells are unrestricted, and so is a singlet where that lowers it. Each species has the spin that is lowest in ωB97M-V, which is the main method. ωB97M(2) is a double hybrid.", "CCSD(T)": "On restricted Hartree–Fock orbitals, in x2c-TZVPPall, plus MP2's change on going to x2c-QZVPPall with added diffuse functions. Hf to Hg instead have cc-pwCVTZ-PP and cc-pwCVQZ-PP, with core potentials. The valence is correlated, with any shells just under it, and the rest is frozen. It isn't extrapolated to a complete basis.", "thermal_terms": "An ideal gas at 1 bar, of rigid rotors with PBE0-D3(BJ)'s unscaled harmonic vibrations. The entropy of modes under about 100 cm⁻¹ is damped by Grimme's formula. Only one conformer counts, so entropies and free energies of floppy molecules are rough. All the methods share these terms, and the spin–orbit shift.", "charges_and_bond_orders": "Intrinsic charges and spin populations come from the DFT code's own form of intrinsic atomic orbitals, and bond orders are Wiberg–Mayer indices in similar orbitals.", "spin_orbit_coupling": "Its shift is that of self-consistent two-component PBE0, in a triple-zeta basis with spin–orbit core potentials on heavy atoms. A light degenerate radical has its first-order lowering instead, and a free F, Cl or Br atom has its hydride's shift plus that lowering (an atom's from the DFT code's built-in PBE atom)."}, "check_against_measurements": "This reaction counts as unchecked, as the check had too few cases like it. On 36 measured main-group bond enthalpies (nearly all to H, halogens or alkyls, and none of them to Ga or In), ωB97M-V is off by a mean of 10 kJ/mol (3.1%), and passes the marks that were set beforehand.", "check_of_the_search": "Of 139 random reactions that were searched again, with 2.5 times the effort and other random starts, 0 of 263 species and 2 of 32 saddles came out over 4 kJ/mol lower. The largest fall in a barrier was 41 kJ/mol (13%). The reaction enthalpies moved by a mean of 0.1 kJ/mol (0.04%). That leaves out 1 whose repeat hadn't ended.", "products_less_reactants": {"enthalpy_at_298_K_kJ_per_mol": {"ωB97M-V": 378.0, "PBE0-D3(BJ)": 364.3, "r²SCAN-D4": 361.2, "ωB97M(2)": 375.8, "CCSD(T)": 370.8}, "agreement": "The 5 values agree on its sign. They span 17 kJ/mol, or 4% of ωB97M-V's.", "its_parts_kJ_per_mol": {"ωB97M-V electronic energy": 386.0, "spin–orbit shift": -3.6, "PBE0-D3(BJ) zero-point energy": -6.7, "heating to 298 K": 2.2}, "PBE0-D3(BJ)_entropy_at_298_K_J_per_mol_K": 135, "ωB97M-V_Gibbs_energy_at_1_bar_kJ_per_mol": {"298 K": 338, "500 K": 310, "700 K": 281}, "D3(BJ)_dispersion's_part_of_PBE0's_value_kJ_per_mol": 8.9}, "the_broken_bond_in_PBE0-D3(BJ)": {"ligand": "Cl", "distances_Å": {"In–Cl": 2.318}, "bond_order": 0.9, "relaxed_force_constant_N_per_m": 207, "ligand's_intrinsic_charge_e": -0.37, "ligand's_Bader_charge_e": -0.59, "electronic_energy_to_part_the_unrelaxed_fragments_kJ_per_mol": 381, "their_relaxation_afterwards_kJ_per_mol": {"the rest": -10, "the ligand": 0}}, "ceilings_on_the_rate": {"method": "A rough ceiling, as no path was searched: the equilibrium constant, times the rate at which the two products would rejoin if every collision of hard spheres 5 Å across did so, and at most kT/h. A barrier to rejoining, a change of spin or the need to line up makes the real rate lower, perhaps by powers of ten. It's the forward rate alone, in the high-pressure limit, so a small molecule at a reactor's pressure can be far slower, and a surface far faster. The rates aren't checked against measurements, and an error of 10 kJ/mol changes one 8-fold at 300 °C. The methods share their entropies, whose error can be tenfold too, and isn't in the spread.", "200 °C": {"log10_of_the_rate_per_s": {"ωB97M-V": -24.8, "PBE0-D3(BJ)": -23.3, "r²SCAN-D4": -22.9, "ωB97M(2)": -24.5, "CCSD(T)": -24.0}, "spread_across_methods_in_powers_of_ten": 1.9, "in_ωB97M-V": {"set_by": "the products' parting", "ΔH_kJ_per_mol": 378, "log10_of_the_prefactor_of_exp(−ΔH/RT)_per_s": 17.0}}, "300 °C": {"log10_of_the_rate_per_s": {"ωB97M-V": -17.5, "PBE0-D3(BJ)": -16.2, "r²SCAN-D4": -16.0, "ωB97M(2)": -17.3, "CCSD(T)": -16.8}, "spread_across_methods_in_powers_of_ten": 1.5, "in_ωB97M-V": {"set_by": "the products' parting", "ΔH_kJ_per_mol": 378, "log10_of_the_prefactor_of_exp(−ΔH/RT)_per_s": 17.0}}, "400 °C": {"log10_of_the_rate_per_s": {"ωB97M-V": -12.4, "PBE0-D3(BJ)": -11.3, "r²SCAN-D4": -11.1, "ωB97M(2)": -12.2, "CCSD(T)": -11.8}, "spread_across_methods_in_powers_of_ten": 1.3, "in_ωB97M-V": {"set_by": "the products' parting", "ΔH_kJ_per_mol": 378, "log10_of_the_prefactor_of_exp(−ΔH/RT)_per_s": 17.0}}}, "species": [{"species": "InCl(OiPr)2", "name": "chlorodiisopropoxoindium", "formula": "C6H14ClInO2", "spin": "singlet", "starts_relaxed": {"by the learned potential": 40, "by DFT, until clearly higher": 3}, "in_PBE0-D3(BJ)": {"bonds_to_the_centre": [{"ligand": "Cl", "count": 1, "distances_Å": {"In–Cl": 2.318}, "bond_order": 0.9, "relaxed_force_constant_N_per_m": 207, "ligand's_intrinsic_charge_e": -0.37}, {"ligand": "OiPr", "count": 2, "distances_Å": {"In–O": 1.976}, "bond_order": 0.78, "relaxed_force_constant_N_per_m": 287, "ligand's_intrinsic_charge_e": -0.42}], "angles_degrees": {"Cl–In–O": [116, 124], "O–In–O": [120]}, "centre's_charge_e": {"intrinsic": 1.2, "Bader": 1.75}, "dipole_moment_D": 2.37, "highest_filled_level_eV": -7.77, "orbital_gap_eV": 5.88, "zero_point_energy_kJ_per_mol": 516.0, "entropy_at_298_K_J_per_mol_K": 503, "strongest_harmonic_infrared_bands_[cm⁻¹,km/mol]": [[999, 167], [1159, 153], [1195, 128], [3110, 107], [3131, 77]], "atoms_Å": "In 0.000 0.000 0.000; Cl 1.719 -1.513 0.356; C 1.641 2.015 2.272; C 0.187 1.644 2.496; C 0.039 0.453 3.423; O -0.486 1.433 1.270; H 2.131 2.279 3.212; H 1.716 2.866 1.594; H 2.189 1.171 1.841; H -0.323 2.503 2.951; H 0.559 -0.419 3.013; H 0.470 0.660 4.405; H -1.015 0.203 3.556; C -3.183 0.555 -0.986; C -2.057 0.673 -1.994; C -1.567 2.103 -2.128; O -0.994 -0.209 -1.686; H -4.043 1.161 -1.278; H -3.508 -0.483 -0.897; H -2.852 0.909 -0.002; H -2.425 0.337 -2.972; H -1.216 2.476 -1.158; H -2.367 2.767 -2.463; H -0.748 2.159 -2.846"}}, {"species": "In(OiPr)2", "name": "diisopropoxoindium", "formula": "C6H14InO2", "spin": "doublet", "⟨S²⟩_in_ωB97M-V": 0.759, "starts_relaxed": {"by the learned potential": 48, "by DFT, until clearly higher": 3}, "in_PBE0-D3(BJ)": {"bonds_to_the_centre": [{"ligand": "OiPr", "count": 2, "distances_Å": {"In–O": 2.019}, "bond_order": 0.83, "relaxed_force_constant_N_per_m": 216, "ligand's_intrinsic_charge_e": -0.39}], "angles_degrees": {"O–In–O": [107]}, "centre's_charge_e": {"intrinsic": 0.79, "Bader": 1.15}, "centre's_intrinsic_spin_population": 0.57, "dipole_moment_D": 2.36, "highest_filled_level_eV": -6.0, "orbital_gap_eV": 2.63, "zero_point_energy_kJ_per_mol": 509.4, "entropy_at_298_K_J_per_mol_K": 473, "strongest_harmonic_infrared_bands_[cm⁻¹,km/mol]": [[1002, 108], [1194, 245], [1331, 140], [3104, 172], [3132, 84]], "atoms_Å": "In 0.000 0.000 0.000; C -1.123 -1.327 -3.077; C -1.347 -2.087 -1.781; C -0.287 -3.153 -1.565; O -1.452 -1.226 -0.683; H -1.886 -0.558 -3.204; H -0.141 -0.840 -3.061; H -1.152 -1.993 -3.942; H -2.323 -2.591 -1.850; H 0.707 -2.692 -1.528; H -0.460 -3.675 -0.623; H -0.286 -3.886 -2.374; C 1.144 1.322 3.071; C -0.063 1.924 2.374; C 0.311 3.154 1.565; O -0.746 0.978 1.601; H 0.854 0.434 3.634; H 1.898 1.031 2.330; H 1.608 2.034 3.758; H -0.779 2.236 3.150; H -0.568 3.561 1.063; H 0.743 3.933 2.196; H 1.052 2.889 0.802"}}, {"species": "Cl", "name": "chlorine atom", "formula": "Cl", "smiles": "[Cl]", "spin": "doublet", "⟨S²⟩_in_ωB97M-V": 0.752}], "run_times": ["search over shapes, conformers and spins, with the learned potential OrbMol-v2, 2 runs (23 to 24 atoms): 109 to 126 s each on 4 vCPUs (AMD EPYC).", "PBE0-D3(BJ) relaxations and vibrations, in the DFT code (24 atoms): 295 s on 16 vCPUs (AMD EPYC).", "single points in four functionals, with PBE0's charges and bond orders, in the DFT code (24 atoms): 120 s on 16 vCPUs (AMD EPYC).", "PBE0-D3(BJ) relaxations and vibrations, in the DFT code (23 atoms): 492 s on 8 vCPUs (AMD EPYC).", "single points in four functionals, with PBE0's charges and bond orders, in the DFT code (23 atoms): 133 s on 8 vCPUs (AMD EPYC).", "PBE0-D3(BJ) relaxations and vibrations, in the DFT code (1 atoms): 5 s on 4 vCPUs (Intel Xeon).", "single points in four functionals, with PBE0's charges and bond orders, in the DFT code (1 atoms): 7 s on 4 vCPUs (Intel Xeon).", "PBE0 single points without and with spin–orbit coupling, in the DFT code, 2 runs (23 to 24 atoms): 26 to 97 s each on 8 vCPUs (AMD EPYC).", "CCSD(T) in a triple-zeta basis, and MP2 in a quadruple-zeta one, in the DFT code, 2 runs (23 to 24 atoms): 32 to 46 s each on one H200.", "PBE0 single points without and with spin–orbit coupling, in the DFT code (2 atoms): 3 s on 4 vCPUs (AMD EPYC).", "CCSD(T) in a triple-zeta basis, and MP2 in a quadruple-zeta one, in the DFT code (1 atoms): 4 s on 4 vCPUs (AMD EPYC).", "PBE0-D3(BJ) single points of the two unrelaxed fragments, in the DFT code (23 atoms): 13 s on 8 vCPUs (AMD EPYC)."]}